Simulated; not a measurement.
{"formula": "RbKGeBr4", "space_group": "I4mm", "property": "relaxed structure and formation energy", "method": {"name": "r²SCAN+rVV10", "program": "dft"}, "notes": ["A learned potential took the relaxation's first steps, and DFT finished it. No distortion of lower symmetry was looked for, except any that an order of spins or orbitals brings, so the crystal may be unstable against one.", "The hull is built from a list of measured and predicted phases of these elements, in the same method. Most of those were relaxed by a learned potential and then loosely by DFT, which in a few left the potential's cell as it was.", "A label such as Br1 counts that element's sites, in the structure's order.", "The formation energy is relative to bcc Rb, bcc K, diamond Ge and solid Br₂.", "Our list of phases has no other structure of this formula, so none was compared.", "The gap of a halide in r²SCAN+rVV10 is typically 25 to 35% too narrow, by our tests."], "structure": {"cell": {"a": 5.393, "c": 16.802}, "sites": [["Rb", "2a", 0, 0, 0], ["K", "2a", 0, 0, 0.2775], ["Ge", "2a", 0, 0, 0.6407], ["Br", "2a", 0, 0, 0.4701], ["Br", "2a", 0, 0, 0.8025], ["Br", "4b", 0, 0.5, 0.1418]], "relaxed_in": "r²SCAN+rVV10", "before_relaxation": {"source": "a calculated one from the Alexandria database", "space_group": "I4mm", "cell": {"a": 5.526, "c": 17.113}, "sites": [["Rb", "2a", 0, 0, 0], ["K", "2a", 0, 0, 0.2797], ["Ge", "2a", 0, 0, 0.6413], ["Br", "2a", 0, 0, 0.4726], ["Br", "2a", 0, 0, 0.8023], ["Br", "4b", 0, 0.5, 0.1431]]}}, "values": {"formation_energy_eV_per_atom": -1.37, "energy_above_hull_meV_per_atom": 46, "cohesive_energy_eV_per_atom": 3.05, "band_gap_eV": 1.18, "gap_is_direct": true, "least_direct_gap_eV": 1.18, "density_g_per_cm3": 3.51, "volume_Å3_per_atom": 34.91, "magnetic_order": "none", "dimensions_of_bonding": 3, "is_polar": true, "nearest_neighbours_Å": {"Ge–Br": 2.7, "K–Br": 3.24, "Rb–Br": 3.32}, "neighbours": {"Rb": "9 Br (1 at 3.32, 4 at 3.60 and 4 at 3.85 Å)", "K": "9 Br (1 at 3.24, 4 at 3.53 and 4 at 3.84 Å)", "Ge": "6 Br (4 at 2.70, 1 at 2.72 and 1 at 2.87 Å) [GeBr₆ octahedron]", "Br1": "1 Ge at 2.87 Å, 1 K at 3.24 Å and 4 Rb at 3.85 Å", "Br2": "1 Ge at 2.72 Å, 1 Rb at 3.32 Å and 4 K at 3.84 Å", "Br3": "2 Ge at 2.70 Å (179° apart), 2 K at 3.53 Å and 2 Rb at 3.60 Å"}, "lowest_mixture_of_other_formulas": [{"formula": "Rb3Ge2Br7", "space_group": "P2_1/c", "share_of_atoms": 0.571, "formation_energy_eV_per_atom": -1.329, "structure_is_from": "the Materials Project"}, {"formula": "K3Ge2Br7", "space_group": "P2_1/c", "share_of_atoms": 0.286, "formation_energy_eV_per_atom": -1.308, "structure_is_by_analogy": true}, {"formula": "KBr", "space_group": "Fm-3m", "share_of_atoms": 0.143, "formation_energy_eV_per_atom": -1.979, "structure_is_from": "the Materials Project"}], "energy_above_that_mixture_meV_per_atom": 46}, "notes_on_the_results": {"notes": ["Through its 6 Br, Ge shares corners with 4 Ge (Ge–Br–Ge 179°). That count leaves out Rb and K.", "No moments survive from a start with parallel spins.", "The band gap is direct, at the zone-boundary point k = (0.5, 0.5, 0). Here k is in the reciprocal axes of the conventional cell."], "on_the_method": {"known_error": "On compounds with a large volume per atom in our tests, it missed measured formation enthalpies by 0.06 eV per atom and volumes by 1.7% on average. Its competing phases and elements may have used any of our builds. Put on one zero, their energies agreed within 0.13 meV per atom in nine of ten, but about one magnetic run in fifty ended in another state."}}, "run_times": {"relaxation_and_ground_state": ["The learned potential PET-MAD, first guess at the structure, which DFT may not use (7 atoms): 10 s on 4 vCPUs (AMD EPYC).", "r²SCAN+rVV10 single point (7 atoms, 36 k-points, spin-polarised): 18 s on 4 vCPUs (Intel Xeon).", "r²SCAN+rVV10 relaxation (7 atoms, 36 k-points, 7 steps): 20 s on 4 vCPUs (Intel Xeon).", "r²SCAN+rVV10 relaxation (7 atoms, 147 k-points, 5 steps): 5 s on 16 vCPUs (AMD EPYC).", "r²SCAN+rVV10 single point with band energies, 6 runs (7 atoms, 36 k-points): from 9 s (bands at 7 k-points) to 19 s (bands at 51 k-points) on 4 vCPUs (Intel Xeon), summing to 73 s.", "Together these used 9.4 vCPU-minutes."]}}